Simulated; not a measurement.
{"formula": "RhI2Cl", "space_group": "C2/m", "property": "effective masses", "method": {"name": "r²SCAN+rVV10 without spin–orbit coupling or phonons, as the bare bands' conductivity masses, averaged over each edge's carriers at 300 K", "program": "The DFT code and BoltzTraP2 26.3.1", "known_error": "We have no test on the edges of a gap that may lie between d levels, whose masses depend strongly on the functional."}, "notes": ["The layers lie in the ab plane.", "A carrier's mass is the harmonic mean over directions.", "The distance to the next band is the least at one k-point, among the states within 0.1 eV of the edge.", "Spin–orbit coupling on its heavy atoms can change the masses markedly.", "Coordinates of k are in the reciprocal axes of the conventional cell."], "caution": "Some of these results are doubtful; see the notes after them.", "values": {"electron_mass_mₑ": 1.2, "electron_masses_by_direction_mₑ": {"at 3° from [101]": 0.73, "along b": 1.1, "at 2° from [10−1]": 3.8}, "electron_mass_within_layers_mₑ": 1.2, "electron_density_of_states_mass_mₑ": 1.7, "effective_density_of_conduction_states_at_300_K_per_cm3": 5.8e+19, "conduction_bottom_at": "near k = (0.06, 1, 0.41)", "distance_to_the_next_conduction_band_eV": 0.18, "hole_mass_mₑ": 2.2, "hole_masses_by_direction_mₑ": {"along b": 1.6, "at 12° from c": 2.4, "at 12° from the normal to the bc plane": 3.1}, "hole_mass_within_layers_mₑ": 2.0, "hole_density_of_states_mass_mₑ": 3.1, "effective_density_of_valence_states_at_300_K_per_cm3": 1.4e+20, "valence_top_at": "near k = (0.26, 1, −0.22)", "distance_to_the_next_valence_band_eV": 0.28}, "structure": {"cell": {"a": 6.677, "b": 11.107, "c": 6.715, "beta": 108.03}, "sites": [["Rh", "4g", 0, 0.1604, 0], ["I", "8j", 0.2431, 0.3259, 0.2334], ["Cl", "4i", 0.2001, 0, 0.211]], "relaxed_in": "r²SCAN+rVV10", "starting_structure": "a calculated one, made by putting other elements into a structure from the Materials Project or the Crystallography Open Database and relaxing it with the learned potential PET-OMat"}, "ground_state": {"method": "r²SCAN+rVV10", "program": "dft", "energy_above_hull_meV_per_atom": 13, "magnetic_order": "none"}, "notes_on_the_results": {"notes": ["The gap of these bands, 1.03 eV, is well under HSE06's with spin–orbit coupling, 1.80, but HSE06 can overstate the gaps of such compounds, so either may be the nearer.", "The remaining notes are on the crystal's structure and ground state.", "In our tests on compounds of Rh, Ir, Pd, Pt or Au with oxygen or a halogen, so narrow a gap in r²SCAN+rVV10 was typically 45 to 65% narrower than HSE06's, which may itself be too wide."]}, "run_times": {"this_property": ["r²SCAN+rVV10 single point with band energies, 2 runs (8 atoms, 36 k-points): 10 s (bands at 2 k-points) and 36 s (bands at 67 k-points) on 4 vCPUs (Intel Xeon).", "r²SCAN+rVV10 single point with band energies, 4 runs (8 atoms, 36 k-points): from 7 s to 21 s (both of those: bands at 320 k-points) on 16 vCPUs, summing to 52 s.", "BoltzTraP2, band interpolation and Boltzmann transport (8 atoms, 6 bands, 568 irreducible k-points): 6 s on 4 vCPUs (Intel Xeon).", "Together these used 17 vCPU-minutes."]}}